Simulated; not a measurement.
{"formula": "C8H6ClFO3", "space_group": "P2_1", "property": "electric field gradients and quadrupole couplings", "method": {"name": "r²SCAN+rVV10", "program": "dft", "known_error": "In our tests on 74 crystals, 83 quadrupole couplings of various elements lay typically 10% from the measured ones, and within 25% four times in five, though small ones can be far off."}, "notes": ["The gradients are for atoms at rest. Vzz is the tensor's principal value of largest size. A coupling is the size of eQVzz/h, for the isotope's tabulated quadrupole moment Q (Stone, IAEA, INDC(NDS)-0833, 2021). A site's number counts its element's sites in the structure's order.", "Our tests had no ²H. Where water or a CH₃, NH₃ or NH₄ group turns, a measured coupling is an average, and can be far smaller.", "The remaining notes are on the crystal's structure and ground state.", "In a crystal of molecules, the gap in r²SCAN+rVV10 was typically 35 to 45% narrower than by G₀W₀ in our tests."], "caution": "Some of these results are doubtful; see the notes after them.", "values": {"sites": {"C1": {"Vzz_1e21_V_per_m2": -3.27, "asymmetry": 0.78}, "C2": {"Vzz_1e21_V_per_m2": 1.86, "asymmetry": 0.25}, "C3": {"Vzz_1e21_V_per_m2": 3.03, "asymmetry": 0.47}, "C4": {"Vzz_1e21_V_per_m2": 1.51, "asymmetry": 0.73}, "C5": {"Vzz_1e21_V_per_m2": -4.38, "asymmetry": 0.78}, "C6": {"Vzz_1e21_V_per_m2": 4.07, "asymmetry": 0.77}, "C7": {"Vzz_1e21_V_per_m2": 2.98, "asymmetry": 0.11}, "C8": {"Vzz_1e21_V_per_m2": 2.26, "asymmetry": 0.21}, "C9": {"Vzz_1e21_V_per_m2": 4.14, "asymmetry": 0.73}, "C10": {"Vzz_1e21_V_per_m2": 2.12, "asymmetry": 0.18}, "C11": {"Vzz_1e21_V_per_m2": 2.85, "asymmetry": 0.1}, "C12": {"Vzz_1e21_V_per_m2": -4.41, "asymmetry": 0.74}, "C13": {"Vzz_1e21_V_per_m2": 1.41, "asymmetry": 0.82}, "C14": {"Vzz_1e21_V_per_m2": 1.95, "asymmetry": 0.22}, "C15": {"Vzz_1e21_V_per_m2": -3.29, "asymmetry": 0.59}, "C16": {"Vzz_1e21_V_per_m2": 3.36, "asymmetry": 0.57}, "H1": {"Vzz_1e21_V_per_m2": 2.88, "asymmetry": 0.07, "isotope": "2H", "quadrupole_coupling_size_MHz": 0.199, "highest_NQR_line_MHz": 0.153}, "H2": {"Vzz_1e21_V_per_m2": 2.58, "asymmetry": 0.06, "isotope": "2H", "quadrupole_coupling_size_MHz": 0.178, "highest_NQR_line_MHz": 0.137}, "H3": {"Vzz_1e21_V_per_m2": 2.84, "asymmetry": 0.06, "isotope": "2H", "quadrupole_coupling_size_MHz": 0.196, "highest_NQR_line_MHz": 0.15}, "H4": {"Vzz_1e21_V_per_m2": 2.9, "asymmetry": 0.07, "isotope": "2H", "quadrupole_coupling_size_MHz": 0.201, "highest_NQR_line_MHz": 0.154}, "H5": {"Vzz_1e21_V_per_m2": 2.64, "asymmetry": 0.1, "isotope": "2H", "quadrupole_coupling_size_MHz": 0.182, "highest_NQR_line_MHz": 0.141}, "H6": {"Vzz_1e21_V_per_m2": 3.4, "asymmetry": 0.15, "isotope": "2H", "quadrupole_coupling_size_MHz": 0.235, "highest_NQR_line_MHz": 0.185}, "H7": {"Vzz_1e21_V_per_m2": 2.53, "asymmetry": 0.13, "isotope": "2H", "quadrupole_coupling_size_MHz": 0.175, "highest_NQR_line_MHz": 0.137}, "H8": {"Vzz_1e21_V_per_m2": 3.33, "asymmetry": 0.18, "isotope": "2H", "quadrupole_coupling_size_MHz": 0.23, "highest_NQR_line_MHz": 0.183}, "H9": {"Vzz_1e21_V_per_m2": 2.61, "asymmetry": 0.06, "isotope": "2H", "quadrupole_coupling_size_MHz": 0.18, "highest_NQR_line_MHz": 0.138}, "H10": {"Vzz_1e21_V_per_m2": 2.84, "asymmetry": 0.09, "isotope": "2H", "quadrupole_coupling_size_MHz": 0.196, "highest_NQR_line_MHz": 0.151}, "H11": {"Vzz_1e21_V_per_m2": 2.91, "asymmetry": 0.07, "isotope": "2H", "quadrupole_coupling_size_MHz": 0.201, "highest_NQR_line_MHz": 0.155}, "H12": {"Vzz_1e21_V_per_m2": 2.89, "asymmetry": 0.07, "isotope": "2H", "quadrupole_coupling_size_MHz": 0.2, "highest_NQR_line_MHz": 0.153}, "O1": {"Vzz_1e21_V_per_m2": -13.7, "asymmetry": 0.18, "isotope": "17O", "quadrupole_coupling_size_MHz": 8.47, "highest_NQR_line_MHz": 2.52}, "O2": {"Vzz_1e21_V_per_m2": 12.4, "asymmetry": 0.17, "isotope": "17O", "quadrupole_coupling_size_MHz": 7.65, "highest_NQR_line_MHz": 2.28}, "O3": {"Vzz_1e21_V_per_m2": -16.6, "asymmetry": 0.94, "isotope": "17O", "quadrupole_coupling_size_MHz": 10.2, "highest_NQR_line_MHz": 2.74}, "O4": {"Vzz_1e21_V_per_m2": 12.4, "asymmetry": 0.25, "isotope": "17O", "quadrupole_coupling_size_MHz": 7.66, "highest_NQR_line_MHz": 2.27}, "O5": {"Vzz_1e21_V_per_m2": -17.1, "asymmetry": 0.92, "isotope": "17O", "quadrupole_coupling_size_MHz": 10.6, "highest_NQR_line_MHz": 2.83}, "O6": {"Vzz_1e21_V_per_m2": -14.6, "asymmetry": 0.26, "isotope": "17O", "quadrupole_coupling_size_MHz": 9.03, "highest_NQR_line_MHz": 2.67}, "Cl1": {"Vzz_1e21_V_per_m2": 35.2, "asymmetry": 0.13, "Vzz_axis": "towards a neighbouring C", "isotope": "35Cl", "quadrupole_coupling_size_MHz": 69.5, "highest_NQR_line_MHz": 34.9}, "Cl2": {"Vzz_1e21_V_per_m2": 35.6, "asymmetry": 0.14, "Vzz_axis": "towards a neighbouring C", "isotope": "35Cl", "quadrupole_coupling_size_MHz": 70.3, "highest_NQR_line_MHz": 35.3}, "F1": {"Vzz_1e21_V_per_m2": 27.6, "asymmetry": 0.18}, "F2": {"Vzz_1e21_V_per_m2": 27.5, "asymmetry": 0.19}}}, "structure": {"cell": {"a": 7.849, "b": 7.746, "c": 13.898, "beta": 107.43}, "sites": [["C", "2a", 0.0687, 0, 0.3174], ["C", "2a", 0.0683, 0.1216, 0.3908], ["C", "2a", 0.0744, 0.9224, 0.1389], ["C", "2a", 0.0947, 0.0468, 0.2259], ["C", "2a", 0.0958, 0.2924, 0.3705], ["C", "2a", 0.1093, 0.4531, 0.9352], ["C", "2a", 0.1259, 0.2204, 0.2106], ["C", "2a", 0.1282, 0.3449, 0.2825], ["C", "2a", 0.3507, 0.0531, 0.9165], ["C", "2a", 0.4034, 0.6472, 0.7215], ["C", "2a", 0.4015, 0.7832, 0.7862], ["C", "2a", 0.4055, 0.6866, 0.6249], ["C", "2a", 0.4021, 0.9547, 0.7557], ["C", "2a", 0.4051, 0.854, 0.5903], ["C", "2a", 0.4047, 0.9868, 0.6571], ["C", "2a", 0.41, 0.1048, 0.8262], ["H", "2a", 0.0457, 0.0851, 0.4611], ["H", "2a", 0.0793, 0.7886, 0.1651], ["H", "2a", 0.1478, 0.2583, 0.1402], ["H", "2a", 0.1511, 0.4798, 0.2703], ["H", "2a", 0.1544, 0.002, 0.9626], ["H", "2a", 0.3016, 0.8756, 0.1114], ["H", "2a", 0.3552, 0.4654, 0.9437], ["H", "2a", 0.3309, 0.5954, 0.1008], ["H", "2a", 0.3193, 0.2058, 0.7863], ["H", "2a", 0.4011, 0.7539, 0.8625], ["H", "2a", 0.4033, 0.5139, 0.745], ["H", "2a", 0.4073, 0.8793, 0.5142], ["O", "2a", 0.1313, 0.5008, 0.0219], ["O", "2a", 0.1779, 0.0375, 0.8983], ["O", "2a", 0.1994, 0.9533, 0.0866], ["O", "2a", 0.2384, 0.4284, 0.8949], ["O", "2a", 0.4171, 0.6789, 0.1412], ["O", "2a", 0.4566, 0.0281, 1], ["Cl", "2a", 0.0346, 0.7855, 0.3436], ["Cl", "2a", 0.411, 0.1971, 0.6164], ["F", "2a", 0.0897, 0.4119, 0.4397], ["F", "2a", 0.4096, 0.5576, 0.561]], "relaxed_in": "r²SCAN+rVV10", "starting_structure": "a measured one from the Crystallography Open Database"}, "ground_state": {"method": "r²SCAN+rVV10", "program": "dft", "energy_above_hull_meV_per_atom": 250, "magnetic_order": "none"}, "notes_on_the_results": {"notes": ["By Löwdin's projections, Cl1's p orbital along the axis of Vzz holds 1.27 electrons, and the two across it 1.93 each on average; Cl2's p orbital along the axis of Vzz holds 1.26 electrons, and the two across it 1.93 each on average. These counts move charge from anions to cations, so they compare only between sites with like neighbours, and to about 0.03 electron. In our tests such counts followed large changes of a gradient, but not always those of about 10%.", "Where the asymmetry is near 1, Vzz's sign and axis say little."]}, "run_times": {"this_property": ["r²SCAN+rVV10 single point with electric field gradients (76 atoms, 60 k-points): 28 s on 16 vCPUs (AMD EPYC).", "r²SCAN+rVV10 single point (76 atoms, 60 k-points): 71 s on 16 vCPUs (AMD EPYC).", "Together these used 26 vCPU-minutes."]}}